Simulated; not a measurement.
{"formula": "Cu3(PO4)2", "space_group": "P2_1/c", "property": "magnetic ground state among collinear orders", "method": {"name": "r²SCAN", "program": "dft", "known_error": "On insulators without a U in our tests, it told rightly whether a magnet has a net moment or is an antiferromagnet in 124 of 135, missed measured ordered moments by 0.4 μB on average, and gave an order to 9 of 22 that really have none. Its competing phases and elements may have used any of our builds. Put on one zero, their energies agreed within 0.13 meV per atom in nine of ten, but about one magnetic run in fifty ended in another state."}, "notes": ["The moments are spins alone, and a site's is that within a sphere whose radius is about 0.4 of its atom's shortest bond.", "A label such as Cu1 counts that element's sites, in the structure's order."], "caution": "Some of these results are doubtful; see the notes after them.", "values": {"magnetic_order": "antiferromagnetic", "kind_of_order_is_decided_in_this_method": false, "net_moment_μB_per_formula_unit": 0.0, "site_moments_μB": {"Cu1": [0.68, -0.68], "Cu2": [0.7, -0.7], "O1": [0.06, -0.06], "O3": [0.05, -0.05]}, "list_of_orders": [{"order": "the ground state's order (spins opposed in all of the Cu1–Cu2 pairs at 3.22 Å, all of the Cu2–Cu2 pairs at 3.24 Å and all of the Cu1–Cu2 pairs at 3.56 Å)", "energy_meV_per_magnetic_atom": -7.9}, {"order": "spins opposed in all of the Cu1–Cu2 pairs at 3.22 Å, none of the Cu2–Cu2 pairs at 3.24 Å and all of the Cu1–Cu2 pairs at 3.56 Å", "energy_meV_per_magnetic_atom": -7.4}, {"order": "spins opposed in all of the Cu1–Cu2 pairs at 3.22 Å, none of the Cu2–Cu2 pairs at 3.24 Å and none of the Cu1–Cu2 pairs at 3.56 Å", "energy_meV_per_magnetic_atom": -6.5}, {"order": "parallel spins", "energy_meV_per_magnetic_atom": 0}]}, "structure": {"cell": {"a": 5.254, "b": 11.313, "c": 4.949, "beta": 111.72}, "sites": [["Cu", "2a", 0, 0, 0], ["Cu", "4e", 0.3684, 0.1576, 0.7389], ["P", "4e", 0.2432, 0.6165, 0.1121], ["O", "4e", 0.0148, 0.1847, 0.4233], ["O", "4e", 0.2381, 0.0005, 0.7821], ["O", "4e", 0.2791, 0.5836, 0.8246], ["O", "4e", 0.5033, 0.6838, 0.3103]], "relaxed_in": "r²SCAN", "starting_structure": "a guess, made by putting other elements into another crystal's structure, and relaxing or resizing it with learned potentials"}, "ground_state": {"method": "r²SCAN", "program": "dft", "energy_above_hull_meV_per_atom": 7}, "notes_on_the_results": {"notes": ["By their coarse meshes of k-points, the list's energies can be several meV off.", "The crystal lies 7 meV per atom above another structure of this formula, one from the Materials Project in space group P-1.", "The magnetic order is undecided, since the lowest states are too close to rank with confidence. One of them has a net moment of 1.0 μB per formula unit, and the values are for another. Spins are opposed in all of the Cu1–Cu2 pairs at 3.23 Å and in all of the Cu2–Cu2 pairs at 3.24 Å. The spins form alternating (010) layers, 1.8 to 2.1 Å apart.", "This is the lowest state found from 22 collinear starts. The list's distances and energies, per Cu, are from rougher runs with fewer k-points, on the structure relaxed from parallel spins. With the two compared states relaxed and with the full k-points, this state lies 8.3 meV per Cu below parallel spins. The gap depends on the order: in r²SCAN and on the same k-points, another state, with a net moment of 1.0 μB per formula unit, has a gap that is 0.14 eV narrower. The list leaves out further states, from −6.0 up.", "Without a U, the gap in r²SCAN of a compound with moments on an open d shell can be several times too narrow."]}}